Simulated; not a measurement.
{"formula": "HfTiZn4", "space_group": "F-43m", "property": "Bader charges", "method": {"name": "r²SCAN, with Bader's analysis of the density", "program": "our DFT code", "known_error": "In our tests on over 100 crystals, our DFT code's and VASP's mean charges of an element differed by 0.01 e in the median, and by about 0.3 e at most, in perchlorates, where our DFT code's match a calculation with all the electrons."}, "notes": ["A Bader charge is not an oxidation state: in a salt it's usually smaller, and in an alloy it also counts how the atoms share the space.", "Our own script averages the atoms' charges, and gives any maximum of the density on a bond between two like atoms of a non-metal or metalloid to those atoms.", "Electrons between the atoms, as in an electride, count as an atom's unless the density has a maximum there.", "The values leave out spin–orbit coupling.", "The remaining notes are on the crystal's structure and ground state.", "r²SCAN can give a metal moments that are too large, or that the real one lacks, and can choose the wrong order."], "structure": {"cell": {"a": 7.186}, "sites": [["Hf", "4a", 0, 0, 0], ["Ti", "4c", 0.25, 0.25, 0.25], ["Zn", "16e", 0.6249, 0.6249, 0.6249]], "relaxed_in": "r²SCAN", "starting_structure": "a calculated one from the Alexandria database"}, "values": {"mean_charges_e": {"Hf": 1.16, "Ti": 1.02, "Zn": -0.55}, "mean_basin_volumes_Å3": {"Hf": 16.7, "Ti": 13.1, "Zn": 15.7}}, "ground_state": {"method": "r²SCAN", "program": "our DFT code", "energy_above_hull_meV_per_atom": 0, "magnetic_order": "ferromagnetic"}, "run_times": {"this_property": ["Our DFT code, r²SCAN single point with Bader charges (6 atoms, 1,024 k-points, spin-polarised): 21 s on 4 vCPUs (AMD EPYC)."]}}